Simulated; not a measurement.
{"formula": "Na2C2O4", "space_group": "P2_1/c", "property": "Seebeck coefficient against doping and temperature", "of": {"carriers": "electrons"}, "method": {"name": "Boltzmann equation at a constant relaxation time, on r²SCAN's bands with spin–orbit coupling", "program": "The DFT code and BoltzTraP2 26.3.1", "known_error": "In our only tests with gaps over 1 eV in r²SCAN, on three oxides and TiCoSb, whose gaps reach 2.2 eV, it fell short of all 14 measured coefficients, typically by a third. Our checks add no k-points between the lines that a note describes, so a value can occasionally be off by several times what they show, above all where many bands cross near an edge, as in a supercell."}, "notes": ["Each mass is that of one parabolic band with as many electrons and the same conductivity or Seebeck coefficient.", "The values without an axis are for grains of all orientations side by side. In so low a symmetry the axes are the conductivity's principal ones, which are found anew at each doping and temperature.", "While one sign of carrier conducts, the coefficient depends on how the relaxation time changes with energy, and not on its length. The second set of values has scattering in proportion to the density of states, which in doped crystals missed measurements by more, nearly always falling short, and sometimes had the wrong sign.", "The highest power factor is sought among the dopings of 10¹⁷ to 10²¹ per cm³ that give the coefficient the carriers' own sign, and leave the Fermi level within 0.5 eV of the gap.", "Doping only moves the Fermi level in the static crystal's bands, which is crude at 10²¹ per cm³. Phonon drag and polarons are left out, and whether the crystal can be so doped or so heated isn't calculated.", "The remaining notes are on the crystal's structure and ground state.", "The gap in r²SCAN is typically 20 to 30% too narrow, by our tests."], "caution": "The crystal's structure or ground state is in some doubt; see the notes after the results.", "structure": {"cell": {"a": 3.435, "b": 5.245, "c": 10.347, "beta": 92.44}, "sites": [["Na", "4e", 0.2005, 0.0565, 0.1439], ["C", "4e", 0.3851, 0.0429, 0.4361], ["O", "4e", 0.2752, 0.2292, 0.9301], ["O", "4e", 0.3276, 0.6224, 0.8496]], "relaxed_in": "r²SCAN", "starting_structure": "a measured one from the Crystallography Open Database"}, "values": {"net_doping_per_cm3": [1e+18, 1e+19, 1e+20, 1e+21], "seebeck_coefficient_microvolt_per_K": {"300 K": [-635, -438, -244, -84], "600 K": [-724, -526, -329, -144], "900 K": [-771, -573, -375, -182]}, "seebeck_coefficient_with_scattering_by_density_of_states_microvolt_per_K": {"300 K": [-583, -386, -194, -36], "600 K": [-665, -467, -270, -83], "900 K": [-716, -518, -320, -125]}, "seebeck_coefficient_by_axis_microvolt_per_K": {"best conducting": {"300 K": [-632, -435, -241, null], "600 K": [-718, -520, -323, -137], "900 K": [-765, -567, -369, -175]}, "second": {"300 K": [-638, -440, -247, -91], "600 K": [-732, -534, -337, -154], "900 K": [-778, -580, -382, -188]}, "third": {"300 K": [-639, -441, -247, -80], "600 K": [-722, -524, -327, -141], "900 K": [-772, -573, -376, -183]}}, "conductivity_over_relaxation_time_1e18_per_ohm_m_s": {"300 K": [0.0093, 0.093, 0.91, 7.6], "600 K": [0.0069, 0.069, 0.68, 5.6], "900 K": [0.0047, 0.047, 0.46, 4.0]}, "conductivity_over_relaxation_time_by_axis_1e18_per_ohm_m_s": {"best conducting": {"300 K": [0.014, 0.14, 1.3, 11], "600 K": [0.0098, 0.098, 0.96, 7.8], "900 K": [0.0065, 0.065, 0.63, 5.4]}, "second": {"300 K": [0.01, 0.1, 0.99, 8.4], "600 K": [0.0078, 0.077, 0.76, 6.6], "900 K": [0.0055, 0.055, 0.54, 4.7]}, "third": {"300 K": [0.0042, 0.042, 0.42, 3.6], "600 K": [0.0032, 0.032, 0.31, 2.5], "900 K": [0.0021, 0.021, 0.21, 1.8]}}, "fermi_level_above_the_conduction_band_bottom_eV": {"300 K": [-0.13, -0.07, 0.0, 0.1], "600 K": [-0.32, -0.2, -0.08, 0.06], "900 K": [-0.54, -0.36, -0.19, 0.01]}, "conductivity_mass_in_electron_masses": {"300 K": [3.0, 3.0, 3.1, 3.7], "600 K": [4.1, 4.1, 4.2, 5.0], "900 K": [6.0, 6.0, 6.1, 7.1]}, "seebeck_mass_in_electron_masses": {"300 K": [3.0, 3.0, 3.0, 3.0], "600 K": [3.0, 3.0, 3.0, 2.9], "900 K": [2.9, 2.9, 2.9, 2.7]}, "highest_power_factor_over_relaxation_time_1e10_W_per_m_K2_s": {"300 K": 6.8, "600 K": 12, "900 K": 13}, "doping_at_that_power_factor_per_cm3": {"300 K": 3e+20, "600 K": 7e+20, "900 K": 9e+20}, "seebeck_coefficient_at_that_power_factor_microvolt_per_K": {"300 K": -151, "600 K": -176, "900 K": -191}, "gap_of_these_bands_eV": 3.86}, "ground_state": {"method": "r²SCAN", "program": "dft", "energy_above_hull_meV_per_atom": 22, "magnetic_order": "none"}, "notes_on_the_results": {"notes": ["The bands have a gap of 3.86 eV, against a gap of 3.86 eV without spin–orbit coupling.", "Within 0.3 eV of their bottom, the conduction bands have minima at the zone-boundary point k = (0.5, 0, 0) (one valley), at the zone-boundary point k = (0.5, 0, −0.5) (one valley, 0.19 eV higher) and at the zone-boundary point k = (0, 0.5, 0.5) (one valley, shared by 2 bands, 0.27 eV higher). Here k is in the reciprocal axes of the conventional cell. Valleys with a barrier of under 15 meV between them count as one. Where two bands cross, the interpolation can make the crossing look like a valley.", "The sums count the calculated bands' states within 1.2 eV of the band edges, with BoltzTraP2's limit on the Fermi function's argument (fd._FD_XMAX) set to 60. For the second set, our script finds the mean squared velocity at each energy in bins of 0.005 meV, on up to eight randomly shifted k-meshes.", "BoltzTraP2 interpolated the bands from 782 k-points that symmetry leaves distinct, and misses further points near the edges by about 1 meV. The crystal's lattice planes lie up to 10.3 Å apart, so each k-point near a band edge was put on a line of 12 across the zone, at right angles to those planes. As a check, the sums were repeated with lines of half as many, and with a Fourier series that is smoother from one line to the next, each time with other random shifts. That changes the given tables of Seebeck coefficients and conductivities by 4% or less, with a coefficient's size taken as at least 86 μV/K and at most 500. Any that it changes by over 5%, or doesn't give, is null, as is an axis's coefficient wherever its conductivity is. So is any mass or power factor that rests on one, or itself changes by over 10%, or whose best doping isn't settled.", "The remaining notes are on the crystal's structure and ground state.", "Learned potentials relaxed some other structures of this formula and put them higher, and DFT didn't calculate them, so one may still be lower."]}, "run_times": {"this_property": ["r²SCAN+SOC single point with band energies, 2 runs (16 atoms, 56 k-points): 16 s (bands at 67 k-points) and 32 s (bands at 235 k-points) on 16 vCPUs (AMD EPYC).", "r²SCAN+SOC single point with band energies, 3 runs (16 atoms, 56 k-points, bands at 174 k-points): 24 to 30 s each on 16 vCPUs, summing to 82 s.", "BoltzTraP2, band interpolation and Boltzmann transport, 3 runs (16 atoms, 10 bands): from 15 s (398 irreducible k-points) to 24 s (782 irreducible k-points) on 4 vCPUs (Intel Xeon), summing to 59 s.", "BoltzTraP2, band interpolation and search for valleys (16 atoms, 10 bands, 266 irreducible k-points): 2 s on 4 vCPUs (AMD EPYC).", "Together these used 39 vCPU-minutes."]}}